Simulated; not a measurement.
{"formula": "AgSbOSe", "space_group": "P2_1", "property": "Bader charges", "method": {"name": "r²SCAN, with Bader's analysis of the density", "program": "our DFT code", "known_error": "In our tests on over 100 crystals, our DFT code's and VASP's mean charges of an element differed by 0.01 e in the median, and by about 0.3 e at most, in perchlorates, where our DFT code's match a calculation with all the electrons."}, "notes": ["Sites are numbered by element in the order of the structure's list, and are given only where an element's atoms differ by 0.05 e or more.", "A Bader charge is not an oxidation state: in a salt it's usually smaller, and in an alloy it also counts how the atoms share the space.", "Our own script averages the atoms' charges, and gives any maximum of the density on a bond between two like atoms of a non-metal or metalloid to those atoms.", "The values leave out spin–orbit coupling.", "The remaining notes are on the crystal's structure and ground state.", "r²SCAN puts Cu's and Ag's filled d levels too high, so such a compound's gap is typically 0.6 to 1.1 eV too narrow, and can close."], "caution": "The crystal's structure or ground state is in some doubt; see the notes after the results.", "structure": {"cell": {"a": 6.194, "b": 5.343, "c": 11.009, "beta": 95.83}, "sites": [["Ag", "2a", 0.0505, 0.2804, 0.1073], ["Ag", "2a", 0.3668, 0, -0.0137], ["Sb", "2a", -0.0593, 0.7778, 0.5818], ["Sb", "2a", 0.353, 0.3042, 0.7046], ["O", "2a", 0.1677, 1.0404, 0.5572], ["O", "2a", 0.1932, 0.5172, 0.5683], ["Se", "2a", 0.0259, 0.2732, 0.8365], ["Se", "2a", 0.4938, 0.2355, 0.1841]], "relaxed_in": "r²SCAN", "starting_structure": "a calculated one from the Open Quantum Materials Database"}, "values": {"mean_charges_e": {"Ag": 0.3, "Sb": 1.66, "O": -1.28, "Se": -0.69}, "charges_of_unlike_sites_e": {"Ag1": 0.35, "Ag2": 0.25, "Sb1": 1.92, "Sb2": 1.41}, "mean_basin_volumes_Å3": {"Ag": 20.6, "Sb": 24.0, "O": 15.8, "Se": 29.5}}, "ground_state": {"method": "r²SCAN", "program": "our DFT code", "energy_above_hull_meV_per_atom": 89, "magnetic_order": "none"}, "notes_on_the_results": {"notes": ["The remaining notes are on the crystal's structure and ground state.", "The crystal's relaxation moved far from the starting structure.", "Started from a learned potential's guess instead, DFT relaxes the crystal into another form, with space group P2_1 and 22.83 Å³ per atom, which is 11 meV per atom lower, and which the energy above the hull doesn't count."]}, "run_times": {"this_property": ["Our DFT code, r²SCAN single point with Bader charges (16 atoms, 108 k-points): 26 s on 16 vCPUs (Intel Xeon)."]}}